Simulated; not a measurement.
{"formula": "Pt9AgIn2", "space_group": "P4/mmm", "property": "relaxed structure and formation energy", "method": {"name": "r²SCAN", "program": "our DFT code", "known_error": "On alloys and other crystals with few anions or none in our tests, it missed measured formation enthalpies by 0.05 eV per atom and volumes by 1.5% on average. Its competing phases and elements may have used any of our builds. Put on one zero, their energies agreed within 0.13 meV per atom in nine of ten, but about one magnetic run in fifty ended in another state."}, "notes": ["A learned potential took the relaxation's first steps, and DFT finished it. No distortion of lower symmetry was looked for, except any that an order of spins or orbitals brings, so the crystal may be unstable against one.", "The values with spin–orbit coupling rest on a further run, with no atom moved. All the others leave it out. In our tests on six compounds, our DFT code and VASP differed by 0.01 eV per atom on average in the coupling's effect on the formation energy.", "The hull is built from a list of measured and predicted phases of these elements, in the same method. Most of those were relaxed by a learned potential and then loosely by DFT, which in a few left the potential's cell as it was.", "In our tests the cohesive energies of 22 transition metals missed by 0.4 eV per atom on average, and a compound carries its elements' errors in proportion.", "The states at the Fermi level are averaged over about 0.1 eV.", "A label such as Pt1 counts that element's sites, in the structure's order.", "The formation energy is relative to fcc Pt, fcc Ag and tetragonal In.", "Our list of phases has no other structure of this formula, so none was compared."], "values": {"formation_energy_eV_per_atom": -0.272, "energy_above_hull_meV_per_atom": 31, "cohesive_energy_eV_per_atom": 5.17, "band_gap_eV": 0.0, "states_at_fermi_level_per_eV_per_atom": 1.0, "unenhanced_sommerfeld_coefficient_mJ_per_K2_per_mol_of_atoms": 2.37, "density_g_per_cm3": 18.09, "volume_Å3_per_atom": 16.01, "magnetic_order": "none", "formation_energy_with_spin_orbit_eV_per_atom": -0.245, "band_gap_with_spin_orbit_eV": 0.0, "states_at_fermi_level_with_spin_orbit_per_eV_per_atom": 0.92, "dimensions_of_bonding": 3, "is_polar": false, "nearest_neighbours_Å": {"Pt–Ag": 2.81, "Pt–Pt": 2.81, "Pt–In": 2.82}, "neighbours": {"Pt1": "8 Pt at 2.81 Å and 4 Ag at 2.84 Å [cuboctahedron]", "Pt2": "8 Pt (4 at 2.83 and 4 at 2.84 Å) and 4 In at 2.85 Å [cuboctahedron]", "Pt3": "8 Pt at 2.83 Å and 4 In at 2.84 Å [cuboctahedron]", "Pt4": "8 Pt (2 at 2.81, 2 at 2.83 and 4 at 2.84 Å), 2 Ag at 2.81 Å and 2 In at 2.82 Å [cuboctahedron]", "Ag": "12 Pt (8 at 2.81 and 4 at 2.84 Å) [cuboctahedron]", "In": "12 Pt (4 at 2.82, 4 at 2.84 and 4 at 2.85 Å) [cuboctahedron]"}, "shortest_distances_of_other_pairs_Å": {"Ag–In": 3.95}, "lowest_mixture_of_other_formulas": [{"formula": "Pt3In", "space_group": "Pm-3m", "share_of_atoms": 0.667, "formation_energy_eV_per_atom": -0.433, "structure_is_from": "the Materials Project"}, {"formula": "PtAg", "space_group": "R-3m", "share_of_atoms": 0.167, "formation_energy_eV_per_atom": -0.082, "structure_is_from": "the Materials Project"}, {"formula": "Pt", "share_of_atoms": 0.167}], "energy_above_that_mixture_meV_per_atom": 31}, "structure": {"cell": {"a": 4.011, "c": 11.938}, "sites": [["Pt", "1a", 0, 0, 0], ["Pt", "2e", 0, 0.5, 0.5], ["Pt", "2g", 0, 0, 0.3328], ["Pt", "4i", 0, 0.5, 0.1653], ["Ag", "1c", 0.5, 0.5, 0], ["In", "2h", 0.5, 0.5, 0.331]], "relaxed_in": "r²SCAN", "before_relaxation": {"source": "a calculated one from the Alexandria database", "space_group": "P4/mmm", "cell": {"a": 4.046, "c": 12.023}, "sites": [["Pt", "1a", 0, 0, 0], ["Pt", "2e", 0, 0.5, 0.5], ["Pt", "2g", 0, 0, 0.3328], ["Pt", "4i", 0, 0.5, 0.1652], ["Ag", "1c", 0.5, 0.5, 0], ["In", "2h", 0.5, 0.5, 0.3309]]}}, "notes_on_the_results": {"notes": ["No lower state came from starting with parallel or opposed spins."]}, "run_times": {"relaxation_and_ground_state": ["The learned potential PET-MAD, first guess at the structure, which DFT may not use (12 atoms): 14 s on 4 vCPUs (AMD EPYC).", "Our DFT code, r²SCAN single point, 12 runs (12 atoms): from 16 s (243 k-points, light settings) to 35 s (243 k-points, spin-polarised, light settings) on 4 vCPUs (Intel Xeon), summing to 5.3 min.", "Our DFT code, r²SCAN single point, 2 runs (12 atoms, 243 k-points, spin-polarised, light settings): 10 to 28 s each on 16 vCPUs.", "Our DFT code, r²SCAN relaxation, 2 runs (12 atoms): 5 s (196 k-points, 5 steps) and 20 s (432 k-points, 4 steps) on 16 vCPUs.", "Our DFT code, r²SCAN single point with band energies (12 atoms, 256 k-points, bands at 115 k-points): 7 s on 16 vCPUs (AMD EPYC).", "Our DFT code, r²SCAN single point with density of states (12 atoms, 147 k-points, 1,176-point k-mesh for the density of states): 9 s on 16 vCPUs (AMD EPYC).", "Our DFT code, r²SCAN+SOC single point with density of states (12 atoms, 147 k-points, 1,176-point k-mesh for the density of states): 30 s on 16 vCPUs (AMD EPYC).", "Together these used 51 vCPU-minutes."]}}